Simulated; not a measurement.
{"formula": "ZnGa2O4", "space_group": "Imma", "property": "a calculation that gave no result", "of": {"calculation": "a search for hops corrected by DFT", "settings": {"ion": "O", "by": "interstitial", "charge": 0, "directions": 3}}, "method": {"name": "a search for hops corrected by DFT, for the crystal as relaxed in r²SCAN", "program": "UPET 0.3.1, and the DFT code"}, "notes": ["The remaining notes are on the crystal's structure and ground state.", "The gap of an oxide of Zn, Cd, In or tetravalent Sn in r²SCAN is often half the real one."], "structure": {"cell": {"a": 5.811, "b": 5.934, "c": 8.328}, "sites": [["Zn", "4c", 0.25, 0.25, 0.25], ["Ga", "4a", 0, 0, 0], ["Ga", "4e", 0, 0.25, 0.6347], ["O", "8h", 0, 0.005, 0.2354], ["O", "8i", 0.2352, 0.25, 0.9979]], "relaxed_in": "r²SCAN", "starting_structure": "a guess, made by putting other elements into another crystal's structure, and relaxing or resizing it with learned potentials"}, "ground_state": {"method": "r²SCAN", "program": "dft", "energy_above_hull_meV_per_atom": 57, "magnetic_order": "none"}, "notes_on_the_results": {"notes": ["No barrier is given for interstitial O in a neutral cell in all three directions, since one candidate hop's saddle wasn't reached or wasn't sought, and the learned potential's rough energy halfway along it, 0.41 eV in this supercell, leaves open that this hop gives a lower path, once 0.05 eV is allowed for that energy's error. The search ran in the learned potential PET-MAD, in a supercell of 56 atoms that repeats every 8.3 Å, with the crystal's lattice held. The supercell is neutral, but its interstitial may pass charge to the crystal's bands, and a real one may be charged. As the potential relaxes it, without DFT, the interstitial can rest in several forms. Form A is at (0.27, 0.14, 0.04), with 1 Ga at 1.92 Å, 1 Zn at 2.00 Å and 1 O at 1.43 Å. Form B, which is 0.01 eV higher, is at (0.38, 0.25, 0.03), with 1 Ga at 1.84 Å, 1 Zn at 2.10 Å and 1 O at 1.42 Å. Form C, which is 0.32 eV higher, is at (0.08, 0.01, 0.69), with 1 Ga at 1.83 Å, 1 Zn at 2.02 Å and 1 O at 1.43 Å. Form D, which is 0.40 eV higher, is at (0.00, 0.09, 0.32), with 2 Zn at 1.97 Å and 1 O at 1.45 Å. In r²SCAN, with the potential's correction for the cell's size, form B is the lowest, and form A is 0.11 eV higher. Energies are counted from the interstitial's lowest form, and the potential's values, with the same correction for the cell's size, are in brackets. Those values, all of the potential's other figures below and the lengths of the hops come from structures that the potential relaxed and DFT didn't. The interstitial's hops calculated in r²SCAN are one from form A to form A, in which 2 atoms move together, by 2.34 and 0.77 Å, with its saddle at 0.89 eV (0.85); one from form A to form C, in which 2 atoms move together, by 3.05 and 0.77 Å, at 0.90 eV (0.83); one from form C to form D, in which 2 atoms move, but not in step, by 2.98 and 0.79 Å, at 0.90 eV (0.82); one from form A to form D, in which 2 atoms move together, by 2.91 and 0.90 Å, at 1.02 eV (1.01). For the form that is 0.11 eV higher, the lowest interstitial, the saddle at 0.89 eV, the saddle at 1.02 eV, the saddle at 0.90 eV and the saddle at 0.90 eV, DFT's energy is that of a structure which the potential relaxed and DFT didn't. The potential's own energies, on structures that it relaxed and DFT didn't, give 1.01 eV. Taken as they stand, DFT's give a path in all three directions at 1.02 eV, which includes +0.04 eV for the cell's size, from structures that the potential relaxed and DFT didn't. That figure is at best an upper limit, and doesn't count as a value. For such a defect a potential can be much farther from DFT than for a simple ion in a salt. In the supercell the potential has 0.79 eV for the saddle that limits its own easiest path, and on the same structures, with no atom moved, a second potential, PET-OMat, has 0.68 eV.", "The remaining notes are on the crystal's structure and ground state.", "The crystal lies 57 meV per atom above another structure of this formula, one from the Materials Project in space group Fd-3m."]}, "run_times": {"this_calculation": ["The learned potential PET-MAD, relaxations and nudged elastic bands for an interstitial's hops, then single points of the smaller cell in PET-OMat (57 atoms, at least 24 paths, minima and saddles relaxed again with 225 atoms): 4.2 h on 16 vCPUs (AMD EPYC).", "The learned potential PET-MAD, finite-difference Hessian to precondition DFT's steps, 6 runs (57 atoms): 34 to 58 s each on 4 vCPUs, summing to 4.6 min.", "r²SCAN single point, 6 runs (57 atoms, 1 k-point, spin-polarised): 15 to 22 s each on 4 vCPUs (AMD EPYC), summing to 1.9 min.", "Together these used 68 vCPU-hours."]}}